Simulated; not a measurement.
{"formula": "Cs2CuFe3F12", "space_group": "P-1", "property": "refractive index and optical absorption", "method": {"name": "r²SCAN+U by independent particles, moved to HSE06's gap, without excitons, local fields, phonons or spin–orbit coupling", "program": "dft", "known_error": "We have no test on magnets, and in our tests on 54 other crystals with direct gaps over 1.2 eV, it missed the refractive index measured below the gap by 3% on average."}, "notes": ["In a magnet one shift for all transitions is crude, and those within an ion's own shell, which colour many such crystals, are missing.", "HSE06 can hold up moments and open a false gap in a compound that is really a metal, as many with one d electron or a mixed valence are.", "The onsets share the error of HSE06's gap. In our tests on 44 magnetic insulators of 3d metals, HSE06 missed the measured gap, mostly an edge of absorption, by 0.7 eV on average, and was usually too wide.", "Coordinates of k are in the reciprocal axes of the conventional cell.", "The remaining notes are on the crystal's structure and ground state.", "r²SCAN+U can choose the wrong magnetic order, or give one to a crystal that really has none.", "With a U, an order of the d orbitals can distort a crystal far more than it really does."], "caution": "Some of these results are doubtful; see the notes after them.", "values": {"refractive_index_at_long_wavelengths": 1.62, "electronic_permittivity": 2.61, "refractive_index_at_589_nm": 1.64, "refractive_index_at_589_nm_by_polarisation": {"at 52° from b": 1.59, "at 31° from c": 1.63, "at 13° from a": 1.68}, "birefringence_at_long_wavelengths": 0.093, "birefringence_at_589_nm": 0.089, "abbe_number": null, "onset_of_direct_absorption_at_1_per_μm_eV": 1.23, "onset_above_band_gap_eV": 0.0, "onset_of_direct_absorption_at_10_per_μm_eV": 3.79, "direct_absorption_at_589_nm_per_μm": 0.17, "efficiency_of_an_ideal_solar_cell_0.5_μm_thick_by_direct_absorption_percent": 10.6}, "structure": {"cell": {"a": 7.207, "b": 7.318, "c": 7.45, "alpha": 91.33, "beta": 118.03, "gamma": 119.27}, "sites": [["Cs", "2i", 0.2565, 0.3739, 0.6318], ["Cu", "1a", 0, 0, 0], ["Fe", "1c", 0, 0.5, 0], ["Fe", "1d", 0.5, 0, 0], ["Fe", "1f", 0.5, 0, 0.5], ["F", "2i", 0.1261, 0.3155, 0.0738], ["F", "2i", 0.242, 0.6899, 0.3022], ["F", "2i", 0.2441, 0.0706, 0.9327], ["F", "2i", 0.25, 0.6625, 0.9337], ["F", "2i", 0.2764, 0.0869, 0.3456], ["F", "2i", 0.3546, 0.9201, 0.6708]], "relaxed_in": "r²SCAN+U (U = 2.5 eV on Fe)", "starting_structure": "a calculated one from the Alexandria database"}, "ground_state": {"method": "r²SCAN+U", "program": "dft", "energy_above_hull_meV_per_atom": 0, "magnetic_order": "ferrimagnetic", "kind_of_order_is_decided_in_this_method": false}, "notes_on_the_results": {"notes": ["Every transition is moved up by 0.53 eV, which makes the least direct gap 1.23 eV, as in HSE06. That is also its band gap.", "The transition across r²SCAN+U's least direct gap, at the zone-boundary point k = (0.5, 0, 0), is weak: its Kane energy 2|p|²/m is 0.02 eV, as a mean over polarisations. No transition at that point up to 3.0 eV higher has a mean Kane energy of 1 eV.", "Some polarisation reaches 1 per μm at 1.23 eV, but from 1.43 to 2.24 eV none does, and only at 3.41 eV do they all. The first polarisation lies at 58° from c and the last nearly perpendicular to the ac plane, 38° apart. In between, the strongest absorption falls back to 0.00 per μm, at 1.60 eV.", "Up to 8 eV, the mean ε₂, smoothed by 0.1 eV, has 7 peaks, of which the lowest in energy and the most prominent are 0.49 at 2.5 eV, 0.59 at 2.9 eV, 0.47 at 3.8 eV and 1.5 at 5.9 eV.", "Light of 589 nm lies above the direct gap, so the index there is the real part of a complex one, which we haven't tested and which can change fast with the wavelength. The mean index rises by 0.0077 from 656 to 486 nm, for an Abbe number of 82.8, which doesn't count, since the crystal absorbs at or near those wavelengths.", "Sunlight (AM1.5G) offers 38.6 mA/cm² above the band gap of 1.23 eV, of which a film 500 nm thick on a mirror, with no reflection at its front, absorbs 12.7. With only the radiative loss of a perfect absorber with that gap, a film's efficiency would be 10.6%.", "A weaker band lies below the main absorption, and the onset at 1 per μm may be either's.", "The remaining notes are on the crystal's structure and ground state.", "The crystal's relaxation began in space group R-3m with 18 atoms in the primitive cell, and didn't keep that symmetry.", "The magnetic order is undecided, since the runs disagree on how the lowest states rank.", "The crystal has moments on Cu, which has no U, and in our tests on such compounds the gap in r²SCAN+U was typically a third of HSE06's."]}, "run_times": {"this_property": ["HSE06 single point with band energies (18 atoms, 3×3×3 k-mesh, bands at 7 k-points, spin-polarised): 2.1 min on 16 vCPUs (Intel Xeon).", "r²SCAN+U single point with independent-particle optics (18 atoms, 5×5×5 k-mesh, 160 bands, k·p interpolation between the k-points, spin-polarised): 2.5 min on 16 vCPUs (Intel Xeon).", "r²SCAN+U single point with independent-particle optics (18 atoms, 5×5×5 k-mesh, 1 k-point for the optics, 40 empty bands, spin-polarised): 2.5 min on 16 vCPUs (Intel Xeon).", "Together these used 1.9 vCPU-hours."]}}